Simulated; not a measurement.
{"formula": "Pr2Te4O11", "space_group": "C2/c", "property": "the gap in a hybrid whose exact exchange follows the crystal's screening at every distance", "method": {"name": "a range-separated dielectric-dependent hybrid, starting from the crystal as relaxed in r²SCAN", "program": "dft", "run_in": "DD-RSH-CAM", "in_general": "DD-RSH-CAM (Chen et al., 2018, Phys. Rev. Materials 2, 073803) has full exact exchange at short range, and at long range a share 1/ε∞, by r²SCAN. Elements beyond Ni bring spin–orbit coupling, except beside some lanthanides. Zero-point motion is omitted. On 37 semiconductors without O or Cu, at measured cells, its mean error was 0.16 eV, and plain HSE06's 0.22. Many oxides' gaps are 0.5 to 1 eV too wide. The DFT code gives the permittivity, the screening and the levels. Our own scripts fit the range, and find the band edges, taking levels between the k-mesh's points from a like hybrid of shorter range.", "caveats": ["Our PAW files hold the 4f electrons of Pr in the core, as those of a trivalent ion, so its 4f moments and levels are left out unless a method treats that shell by name."]}, "notes": ["The DFT code calculated the crystal as relaxed in r²SCAN, with no atom moved, and made its orbitals self-consistent in the dielectric-dependent hybrid DD-RSH-CAM. Here its share of exact exchange falls from 100% at short range to 23.5% at long range, and the rest is PBE's. The share is half way down when two electrons are 0.36 Å apart.", "The 4f electrons of Pr are held in the core, so this is the gap between the other bands, and any 4f level inside it is missed. The hybrid's stated error wasn't measured on such crystals.", "The DFT code can't include spin–orbit coupling with that core, and with Te present the coupling may narrow the gap, by anything from next to nothing to some tenths of an eV or more."], "structure": {"cell": {"a": 12.756, "b": 5.283, "c": 16.475, "beta": 105.44}, "sites": [["Pr", "8f", 0.1178, 0.2449, 0.0375], ["Te", "8f", 0.1184, 0.2261, 0.7011], ["Te", "8f", 0.1319, 0.2205, 0.3727], ["O", "4e", 0, 0.6522, 0.25], ["O", "8f", 0.0255, 0.0953, 0.6008], ["O", "8f", 0.0734, 0.3765, 0.4531], ["O", "8f", 0.1456, 0.45, 0.1716], ["O", "8f", 0.2073, 0.0389, 0.9421], ["O", "8f", 0.2515, 0.4312, 0.3727]], "relaxed_in": "r²SCAN", "starting_structure": "a measured one from the Crystallography Open Database"}, "values": {"band_gap_by_DD-RSH-CAM_in_eV": 5.75, "excess_of_the_least_direct_gap_over_the_band_gap_by_DD-RSH-CAM_in_eV": 0.17, "electronic_permittivity_by_r²SCAN": 4.26, "inverse_range_of_the_screening_in_Å⁻¹": 1.32}, "notes_on_the_results": {"notes": ["The share at long range is the inverse of the electronic permittivity, which by perturbation theory in r²SCAN is 4.26, the mean of the principal values 3.75, 4.18 and 4.85.", "The inverse range, μ = 1.32 Å⁻¹, is fitted to the screening, as calculated at 1212 wavevectors in the random-phase approximation on r²SCAN's bands.", "Band gap in DD-RSH-CAM, without spin–orbit coupling: 5.75 eV, indirect, from Γ to a point near k = (0, 0.4, 0). The least direct gap is 5.91 eV, at a point near k = (1, 0.34, 0). Here k is in the reciprocal axes of the conventional cell."]}, "run_times": {"this_calculation": ["r²SCAN DFPT permittivity and Born charges with their ground state (34 atoms, 25 k-points, 160-point k-mesh for the field's response in a reduced basis): 22 min on 16 vCPUs (Intel Xeon).", "RPA@r²SCAN dielectric matrix at one q-point with its ground state (34 atoms, 3 k-points, 2,232 empty bands, 100 eV screening cutoff): 3.4 min on 16 vCPUs (Intel Xeon).", "DD-RSH-CAM single point (34 atoms, 15 k-points): 2.1 min on 16 vCPUs (AMD EPYC).", "DD-RSH-CAM's screened stand-in single point with band energies (34 atoms, 15 k-points, bands at 10 k-points): 14 min on 16 vCPUs (Intel Xeon).", "Together these used 11 vCPU-hours."]}}